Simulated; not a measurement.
{"formula": "CaYAgSe3", "space_group": "P2_1/m", "property": "relaxed structure and formation energy", "method": {"name": "r²SCAN+rVV10", "program": "dft", "known_error": "On compounds with a large volume per atom in our tests, it missed measured formation enthalpies by 0.06 eV per atom and volumes by 1.7% on average. Its competing phases and elements may have used any of our builds. Put on one zero, their energies agreed within 0.13 meV per atom in nine of ten, but about one magnetic run in fifty ended in another state."}, "notes": ["A learned potential took the relaxation's first steps, and DFT finished it. No distortion of lower symmetry was looked for, except any that an order of spins or orbitals brings, so the crystal may be unstable against one.", "The hull is built from a list of measured and predicted phases of these elements, in the same method. Most of those were relaxed by a learned potential and then loosely by DFT, which in a few left the potential's cell as it was.", "In our tests the cohesive energies of 22 transition metals missed by 0.4 eV per atom on average, and a compound carries its elements' errors in proportion.", "A label such as Se1 counts that element's sites, in the structure's order.", "The formation energy is relative to fcc Ag, fcc Ca, hcp Y (ferromagnetic in r²SCAN+rVV10, unlike the real metal; the moments lower that metal by about 40 meV per Y atom) and trigonal Se.", "Our list of phases has no other structure of this formula, so none was compared.", "r²SCAN+rVV10 puts Cu's and Ag's filled d levels too high, so such a compound's gap is typically 0.6 to 1.1 eV too narrow, and can close."], "structure": {"cell": {"a": 8.115, "b": 4.059, "c": 9.175, "beta": 103.33}, "sites": [["Ag", "2e", 0.0929, 0.25, 0.0829], ["Ca", "2e", 0.1997, 0.25, 0.7479], ["Y", "2e", 0.6772, 0.25, 0.6696], ["Se", "2e", 0.0844, 0.25, 0.3666], ["Se", "2e", 0.5744, 0.25, 0.3464], ["Se", "2e", 0.7276, 0.25, 0.9904]], "relaxed_in": "r²SCAN+rVV10", "before_relaxation": {"source": "a calculated one from the Alexandria database", "space_group": "P2_1/m", "cell": {"a": 8.186, "b": 4.09, "c": 9.29, "beta": 103.06}, "sites": [["Ag", "2e", 0.0936, 0.25, 0.0859], ["Ca", "2e", 0.1979, 0.25, 0.7496], ["Y", "2e", 0.6763, 0.25, 0.6697], ["Se", "2e", 0.0855, 0.25, 0.368], ["Se", "2e", 0.5758, 0.25, 0.3474], ["Se", "2e", 0.7283, 0.25, 0.9898]]}}, "values": {"formation_energy_eV_per_atom": -1.696, "energy_above_hull_meV_per_atom": 36, "cohesive_energy_eV_per_atom": 4.67, "band_gap_eV": 1.07, "gap_is_direct": false, "least_direct_gap_eV": 1.11, "density_g_per_cm3": 5.35, "volume_Å3_per_atom": 24.5, "magnetic_order": "none", "dimensions_of_bonding": 3, "is_polar": false, "nearest_neighbours_Å": {"Ag–Se": 2.62, "Y–Se": 2.86, "Ca–Se": 2.99}, "neighbours": {"Ag": "4 Se (1 at 2.62, 2 at 2.67 and 1 at 2.89 Å), 2 Ag at 2.77 Å, 2 Y at 3.29 Å and 1 Ca at 3.38 Å", "Ca": "7 Se at 2.99 to 3.41 Å and 1 Ag at 3.38 Å", "Y": "6 Se (2 at 2.86, 3 at 2.88 and 1 at 2.89 Å) and 2 Ag at 3.29 Å [YSe₆ octahedron, angles 85 to 100°]", "Se1": "1 Ag at 2.62 Å, 2 Y at 2.88 Å and 3 Ca (2 at 3.07 and 1 at 3.41 Å)", "Se2": "3 Y (2 at 2.86 and 1 at 2.89 Å) and 2 Ca at 2.99 Å", "Se3": "3 Ag (2 at 2.67 and 1 at 2.89 Å), 1 Y at 2.88 Å and 2 Ca at 3.10 Å"}, "lowest_mixture_of_other_formulas": [{"formula": "YAgSe2", "space_group": "P-42_1m", "share_of_atoms": 0.667, "formation_energy_eV_per_atom": -1.43, "structure_is_by_analogy": true}, {"formula": "CaSe", "space_group": "Fm-3m", "share_of_atoms": 0.333, "formation_energy_eV_per_atom": -2.337, "structure_is_from": "the Materials Project"}], "energy_above_that_mixture_meV_per_atom": 36}, "notes_on_the_results": {"notes": ["Through its 4 Se, Ag shares edges with 2 Ag, 3 Ca and 2 Y, and corners with 2 Ag (Ag–Se–Ag 99°), 3 Ca and 1 Y. Through its 7 Se, Ca shares faces with 2 Ca, edges with 3 Ag, 2 Ca and 4 Y, and corners with 3 Ag and 6 Y. Through its 6 Se, Y shares edges with 2 Ag, 4 Ca and 4 Y, and corners with 1 Ag and 6 Ca.", "No moments survive from a start with parallel spins.", "The band gap is indirect, from Γ to the zone-boundary point k = (0, 0, 0.5). The least direct gap lies at the zone-boundary point k = (0, 0, 0.5). Here k is in the reciprocal axes of the conventional cell."]}, "run_times": {"relaxation_and_ground_state": ["The learned potential PET-MAD, first guess at the structure, which DFT may not use (12 atoms): 12 s on 4 vCPUs (AMD EPYC).", "r²SCAN+rVV10 single point (12 atoms, 36 k-points, spin-polarised): 20 s on 4 vCPUs (AMD EPYC).", "r²SCAN+rVV10 single point (12 atoms, 144 k-points): 14 s on 16 vCPUs (AMD EPYC).", "r²SCAN+rVV10 relaxation (12 atoms, 36 k-points, 8 steps): 14 s on 16 vCPUs (AMD EPYC).", "r²SCAN+rVV10 single point with band energies (12 atoms, 36 k-points, bands at 93 k-points): 15 s on 16 vCPUs (AMD EPYC).", "r²SCAN+rVV10 single point with band energies (12 atoms, 36 k-points, bands at 22 k-points): 16 s on 4 vCPUs (AMD EPYC).", "Together these used 15 vCPU-minutes."]}}